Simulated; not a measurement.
{"formula": "C9H12N2O2S", "space_group": "P2_1", "property": "electric field gradients and quadrupole couplings", "method": {"name": "r²SCAN+rVV10", "program": "dft", "known_error": "In our tests on 74 crystals, 83 quadrupole couplings of various elements lay typically 10% from the measured ones, and within 25% four times in five, though small ones can be far off."}, "notes": ["The gradients are for atoms at rest. Vzz is the tensor's principal value of largest size. A coupling is the size of eQVzz/h, for the isotope's tabulated quadrupole moment Q (Stone, IAEA, INDC(NDS)-0833, 2021). A site's number counts its element's sites in the structure's order.", "Our tests had no ²H, and no ¹⁴N in a molecule. Where water or a CH₃, NH₃ or NH₄ group turns, a measured coupling is an average, and can be far smaller.", "The remaining notes are on the crystal's structure and ground state.", "In a crystal of molecules, the gap in r²SCAN+rVV10 was typically 35 to 45% narrower than by G₀W₀ in our tests."], "caution": "Some of these results are doubtful; see the notes after them.", "structure": {"cell": {"a": 5.195, "b": 9.31, "c": 9.935, "beta": 100.26}, "sites": [["C", "2a", 0.0198, 0.0066, 0.0431], ["C", "2a", 0.0526, 0.0569, 0.1764], ["C", "2a", 0.1205, 0.6591, 0.7893], ["C", "2a", 0.1813, 0.5586, 0.0572], ["C", "2a", 0.2071, 0.5, 0.2], ["C", "2a", 0.3206, 0.7111, 0.8887], ["C", "2a", 0.3516, 0.6636, 0.0241], ["C", "2a", 0.4372, 0.226, 0.8683], ["C", "2a", 0.4707, 0.1849, 0.7242], ["H", "2a", 0.0952, 0.7004, 0.6857], ["H", "2a", 0.0562, 0.5465, 0.2524], ["H", "2a", 0.1508, 0.9258, 0.0149], ["H", "2a", 0.2111, 0.017, 0.2531], ["H", "2a", 0.1763, 0.3842, 0.1963], ["H", "2a", 0.1837, 0.4915, 0.516], ["H", "2a", 0.2461, 0.1899, 0.8868], ["H", "2a", 0.2933, 0.2068, 0.6506], ["H", "2a", 0.369, 0.7465, 0.3069], ["H", "2a", 0.4525, 0.7922, 0.8619], ["H", "2a", 0.4352, 0.3433, 0.8764], ["H", "2a", 0.4275, 0.6144, 0.5658], ["O", "2a", 0.1878, 0.9777, 0.523], ["O", "2a", 0.4532, 0.3022, 0.3996], ["N", "2a", 0.3798, 0.5108, 0.5379], ["N", "2a", 0.4694, 0.5303, 0.2772], ["S", "2a", 0.4592, 0.9479, 0.5742]], "relaxed_in": "r²SCAN+rVV10", "starting_structure": "a measured one from the Crystallography Open Database"}, "values": {"sites": {"C1": {"Vzz_1e21_V_per_m2": 2.76, "asymmetry": 0.18}, "C2": {"Vzz_1e21_V_per_m2": 3.02, "asymmetry": 0.08}, "C3": {"Vzz_1e21_V_per_m2": 2.93, "asymmetry": 0.15}, "C4": {"Vzz_1e21_V_per_m2": 2.3, "asymmetry": 0.63}, "C5": {"Vzz_1e21_V_per_m2": 3.05, "asymmetry": 0.33}, "C6": {"Vzz_1e21_V_per_m2": 2.78, "asymmetry": 0.15}, "C7": {"Vzz_1e21_V_per_m2": 2.62, "asymmetry": 0.34}, "C8": {"Vzz_1e21_V_per_m2": -0.7, "asymmetry": 0.92}, "C9": {"Vzz_1e21_V_per_m2": 3.17, "asymmetry": 0.23}, "H1": {"Vzz_1e21_V_per_m2": 2.89, "asymmetry": 0.04, "isotope": "2H", "quadrupole_coupling_size_MHz": 0.2, "highest_NQR_line_MHz": 0.152}, "H2": {"Vzz_1e21_V_per_m2": 2.54, "asymmetry": 0.07, "isotope": "2H", "quadrupole_coupling_size_MHz": 0.176, "highest_NQR_line_MHz": 0.135}, "H3": {"Vzz_1e21_V_per_m2": 2.86, "asymmetry": 0.08, "isotope": "2H", "quadrupole_coupling_size_MHz": 0.197, "highest_NQR_line_MHz": 0.152}, "H4": {"Vzz_1e21_V_per_m2": 2.87, "asymmetry": 0.06, "isotope": "2H", "quadrupole_coupling_size_MHz": 0.199, "highest_NQR_line_MHz": 0.152}, "H5": {"Vzz_1e21_V_per_m2": 2.67, "asymmetry": 0.06, "isotope": "2H", "quadrupole_coupling_size_MHz": 0.184, "highest_NQR_line_MHz": 0.141}, "H6": {"Vzz_1e21_V_per_m2": 3.28, "asymmetry": 0.17, "isotope": "2H", "quadrupole_coupling_size_MHz": 0.227, "highest_NQR_line_MHz": 0.18}, "H7": {"Vzz_1e21_V_per_m2": 2.71, "asymmetry": 0.04, "isotope": "2H", "quadrupole_coupling_size_MHz": 0.187, "highest_NQR_line_MHz": 0.142}, "H8": {"Vzz_1e21_V_per_m2": 2.73, "asymmetry": 0.06, "isotope": "2H", "quadrupole_coupling_size_MHz": 0.188, "highest_NQR_line_MHz": 0.144}, "H9": {"Vzz_1e21_V_per_m2": 2.59, "asymmetry": 0.06, "isotope": "2H", "quadrupole_coupling_size_MHz": 0.179, "highest_NQR_line_MHz": 0.137}, "H10": {"Vzz_1e21_V_per_m2": 2.89, "asymmetry": 0.07, "isotope": "2H", "quadrupole_coupling_size_MHz": 0.199, "highest_NQR_line_MHz": 0.153}, "H11": {"Vzz_1e21_V_per_m2": 2.69, "asymmetry": 0.03, "isotope": "2H", "quadrupole_coupling_size_MHz": 0.186, "highest_NQR_line_MHz": 0.141}, "H12": {"Vzz_1e21_V_per_m2": 3.18, "asymmetry": 0.17, "isotope": "2H", "quadrupole_coupling_size_MHz": 0.22, "highest_NQR_line_MHz": 0.174}, "O1": {"Vzz_1e21_V_per_m2": 12.5, "asymmetry": 0.23, "isotope": "17O", "quadrupole_coupling_size_MHz": 7.71, "highest_NQR_line_MHz": 2.29}, "O2": {"Vzz_1e21_V_per_m2": 12.4, "asymmetry": 0.22, "isotope": "17O", "quadrupole_coupling_size_MHz": 7.66, "highest_NQR_line_MHz": 2.28}, "N1": {"Vzz_1e21_V_per_m2": -8.65, "asymmetry": 0.47, "Vzz_axis": "at 72° to the line to its nearest atom, an H", "isotope": "14N", "quadrupole_coupling_size_MHz": 4.28, "highest_NQR_line_MHz": 3.71}, "N2": {"Vzz_1e21_V_per_m2": -10.8, "asymmetry": 0.21, "Vzz_axis": "at 74° to its shortest bond (to C)", "isotope": "14N", "quadrupole_coupling_size_MHz": 5.36, "highest_NQR_line_MHz": 4.3}, "S": {"Vzz_1e21_V_per_m2": 3.41, "asymmetry": 0.38, "isotope": "33S", "quadrupole_coupling_size_MHz": 5.73, "highest_NQR_line_MHz": 2.93}}}, "ground_state": {"method": "r²SCAN+rVV10", "program": "dft", "energy_above_hull_meV_per_atom": 195, "magnetic_order": "none"}, "notes_on_the_results": {"notes": ["By Löwdin's projections, N1's p orbital along the axis of Vzz holds 1.78 electrons, and the two across it 1.30 each on average; N2's p orbital along the axis of Vzz holds 1.70 electrons, and the two across it 1.18 each on average. These counts move charge from anions to cations, so they compare only between sites with like neighbours, and to about 0.03 electron. In our tests such counts followed large changes of a gradient, but not always those of about 10%.", "Where the asymmetry is near 1, Vzz's sign and axis say little.", "The remaining notes are on the crystal's structure and ground state.", "Its volume ends 6% smaller than in the measured structure from which it began. The calculation leaves out thermal and zero-point expansion."]}, "run_times": {"this_property": ["r²SCAN+rVV10 single point with electric field gradients (52 atoms, 72 k-points): 11 s on 16 vCPUs (AMD EPYC).", "r²SCAN+rVV10 single point (52 atoms, 72 k-points): 16 s on 16 vCPUs (AMD EPYC).", "Together these used 7.2 vCPU-minutes."]}}